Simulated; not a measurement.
{"material": "amorphous La₅₆Sr₁₉Zr₁₇Ti₈ oxide", "nominal_atomic_percent": {"La": 22.13, "O": 60.47, "Sr": 7.51, "Ti": 3.16, "Zr": 6.72}, "how_its_cells_were_made": "The learned potential PET-MAD-S 1.6 cooled 6 melts of about 100 atoms (starting temperature 3400 to 4200 K) at 75 to 93 K/ps, with its pressure corrected to DFT's, to 45% of their starting temperature, and then to 300 K in a few ps. VASP, in r²SCAN+rVV10 without spin, then relaxed each glass's atoms and volume at 0 K. Springs kept the hot anions from pairing. So fast a quench leaves more disorder than a real glass has, and the composition may really crystallise or unmix.", "cell": "Number 5 of 6. One cell's values scatter about the glass's.", "atoms_in_the_cell": {"La": 22, "O": 60, "Sr": 7, "Ti": 4, "Zr": 6}, "structure": {"method": "A learned potential's quench, last relaxed in r²SCAN+rVV10 by our DFT code.", "cubic_cell_side_angstrom": 11.788, "positions_angstrom": {"La": [[4.23, 9.29, 4.92], [6.71, 2.76, 9.75], [6.99, 11.04, 6.01], [1.01, 11.05, 10.51], [4.67, 3.62, 0.64], [9.19, 8.48, 2.88], [4.74, 6.05, 9.27], [3.41, 5.77, 5.93], [1.81, 8.83, 7.88], [0.61, 5.55, 8.83], [7.32, 6.79, 5.29], [9.84, 0.15, 1.22], [4.07, 9.11, 11.48], [11.15, 5.68, 4.96], [3.35, 0.13, 2.23], [0.17, 1.91, 8.08], [10.25, 8.48, 7.24], [10.95, 5.71, 1.33], [10.52, 11.2, 4.93], [9.26, 2.5, 6.0], [0.97, 9.06, 2.25], [2.32, 3.44, 3.49]], "O": [[3.03, 4.9, 8.04], [2.92, 7.84, 1.48], [2.42, 10.18, 3.79], [5.36, 1.24, 10.9], [6.96, 5.02, 10.14], [6.38, 2.2, 1.59], [0.33, 10.17, 6.53], [5.75, 8.29, 1.5], [9.34, 9.24, 5.18], [3.19, 5.15, 1.88], [5.87, 8.25, 9.93], [0.9, 4.99, 11.64], [11.68, 9.22, 9.29], [7.73, 10.79, 1.73], [10.54, 2.49, 1.27], [4.36, 3.55, 5.48], [0.38, 7.07, 7.0], [6.85, 8.99, 3.92], [1.51, 4.92, 5.1], [8.78, 8.93, 9.38], [5.15, 10.82, 0.87], [5.24, 10.95, 3.47], [6.24, 1.55, 5.67], [2.39, 7.01, 9.93], [11.23, 0.95, 10.07], [4.42, 11.39, 6.36], [8.16, 0.86, 11.22], [4.38, 6.4, 11.64], [9.65, 1.18, 3.49], [10.03, 3.71, 4.2], [3.48, 1.35, 4.3], [0.25, 4.19, 2.71], [4.38, 3.81, 10.14], [2.97, 2.28, 1.38], [11.36, 1.39, 5.96], [10.79, 10.29, 2.72], [7.76, 3.15, 7.77], [8.9, 0.1, 6.72], [8.69, 6.3, 3.4], [10.46, 6.59, 9.68], [2.97, 10.0, 9.62], [6.07, 5.31, 1.8], [10.71, 3.86, 7.57], [2.67, 1.78, 6.99], [0.74, 1.51, 3.29], [10.57, 10.25, 11.53], [6.78, 10.88, 8.62], [5.84, 5.56, 7.08], [0.41, 7.63, 0.22], [4.65, 6.98, 4.14], [9.37, 7.48, 0.56], [6.98, 8.67, 7.03], [1.25, 3.46, 9.36], [9.28, 6.53, 6.46], [2.1, 10.58, 0.72], [11.39, 7.22, 3.04], [3.58, 8.01, 6.7], [7.44, 4.26, 5.15], [2.44, 1.21, 9.73], [5.08, 2.33, 7.96]], "Sr": [[0.94, 2.59, 11.65], [9.24, 11.44, 9.42], [7.81, 3.91, 2.89], [8.83, 5.27, 8.45], [1.67, 0.19, 5.39], [7.1, 6.8, 11.76], [4.43, 11.75, 8.89]], "Ti": [[11.01, 2.53, 3.05], [4.34, 1.51, 5.88], [6.25, 9.9, 2.41], [7.03, 9.1, 8.77]], "Zr": [[6.53, 0.57, 0.53], [4.6, 6.62, 2.17], [3.16, 2.93, 8.75], [6.15, 3.64, 6.48], [10.55, 8.3, 10.82], [2.23, 6.43, 0.06]]}}, "density": {"method": "The volume that VASP's r²SCAN+rVV10 gave after the learned potential's quench.", "known_error": "It was 4% from the measured density (root mean square) in 45 oxide glasses and dense films.", "g_per_cm3": 5.44}, "thermal_conductivity": {"method": "Calculated by the harmonic theory of Allen and Feldman, in r²SCAN+rVV10 without spin, by our plane-wave PAW DFT code. That relaxed the cell's atoms again at its volume, to 0.003 eV/Å, and found its force constants by perturbation theory, at 500 eV and Γ. They were interpolated to 4×4×4 wavevectors, with the long-ranged forces of the Born charges. A mode's diffusivity sums its couplings to the others by the heat flux, and we gave that sum's delta function a Gaussian's standard deviation of 0.87 meV, which is four spacings of the lower half of the modes. The modes have Bose–Einstein statistics, and the structure is frozen at every temperature. Anharmonicity, the long free paths of sound waves, any electrons' heat and a film's interfaces are left out.", "known_error": "It usually reads low, and it failed its check on films. For about 55 bulk oxide glasses at room temperature, it gave a median 0.8 of the measured value, and 0.65 to 1.1 for eight in ten. About a quarter of those were measured as diffusivities, which we multiplied by our own heat capacities. For 19 oxide and nitride films the median was 0.8 too, but that range was 0.5 to 1.6, and it predicted the changes between one laboratory's films no better than assuming none. In–Zn and In–Ga–Zn oxides read 0.45 to 0.75, and no oxide of Hf or Zr could be checked. Other temperatures are nearly unchecked, and the cold values can be much lower still, as Si₃N₄'s was at 100 K.", "cautions": ["Some of these results are doubtful; see the notes after them."], "at_300_k_w_per_m_k": 0.709, "along_x_y_and_z_at_300_k_w_per_m_k": [0.734, 0.726, 0.667], "by_temperature_w_per_m_k": {"100 K": 0.415, "150 K": 0.537, "200 K": 0.618, "250 K": 0.672, "300 K": 0.709, "400 K": 0.753, "500 K": 0.776, "600 K": 0.789}, "notes_on_the_results": {"cautions": ["In this cell, some interpolated modes away from Γ are imaginary, and are left out."]}}, "dielectric_response": {"method": "Perturbation theory in r²SCAN+rVV10 by our DFT code, on a shifted 2×2×2 mesh, with the ions' part from the harmonic modes at Γ. One soft mode can dominate that part in a cell.", "known_error": "These weren't themselves checked against measurements. In 356 oxide cells both constants were a median 2% above those of a method in VASP, whose static constant erred by about 25% against measured oxides. That one was 1.6 to 1.8 times too high for five of nine films with much La or Zr, and only 0.4 to 0.6 of the four highest measured constants, those of Nb₂O₅, SrTa₂O₆, LaLuO₃ and a bismuth borate.", "electronic_dielectric_constant": 4.05, "static_dielectric_constant": 24.1, "mean_born_charges_e": {"La": 4.05, "O": -2.52, "Sr": 2.52, "Ti": 4.12, "Zr": 4.63}}, "run_times": ["r²SCAN+rVV10 relaxation, perturbation theory with a field and Allen–Feldman sums in our DFT code (99 atoms): 787 s on 16 vCPUs (AMD EPYC)."]}